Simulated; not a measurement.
{"formula": "BaWO4", "space_group": "I4_1/a", "property": "vacancy", "of": {"defect": "O vacancy", "charge": 0}, "method": {"name": "r²SCAN supercell, relaxed in a fixed cell", "program": "dft", "known_error": "In 25 pure metals the vacancy's energy was 0.3 eV from the measured one on average and up to 1.1 eV off, and O's in twelve oxides 0.8 eV and up to 1.9; no alloy or metallic compound was checked, and of magnetic compounds only two oxides, whose O vacancies were 0.3 and 0.9 eV too high."}, "notes": ["It is in a supercell of 60 atoms that repeats every 10.9 Å.", "In the compound the chemical potential of O is at most its element's, and wherever it is lower, the vacancy costs less by as much.", "Only the neutral defect was calculated, though in a crystal with a gap a charged one may cost less.", "The values leave out spin–orbit coupling.", "The remaining notes are on the crystal's structure and ground state.", "In a wide-gap oxide of Ti, V, Nb, Ta, Mo or W, the gap in r²SCAN is typically 0 to 15% below the measured edge of absorption, by our tests."], "values": {"formation_energy_with_its_atom_put_in_its_element_eV": 5.51, "the_same_with_no_atom_moved_eV": 5.82, "element_as": "O₂ molecules", "change_of_net_moment_muB": 0.0}, "structure": {"origin_choice": 2, "cell": {"a": 5.644, "c": 12.683}, "sites": [["Ba", "4a", 0, 0.25, 0.125], ["W", "4b", 0, 0.25, 0.625], ["O", "16f", 0.125, 0.0197, 0.7036]], "relaxed_in": "r²SCAN", "starting_structure": "a calculated one from the Materials Project"}, "ground_state": {"method": "r²SCAN", "program": "dft", "energy_above_hull_meV_per_atom": 0, "magnetic_order": "none"}, "notes_on_the_results": {"notes": ["A magnetic order or a slight distortion makes its O atoms unlike, and this is the cheapest that was calculated.", "Relaxing moves the nearest atom, W, by 0.08 Å outwards.", "The crystal's gap in r²SCAN is 5.25 eV, and the vacancy leaves 2.0 electrons in it, about 2.6 eV above the valence band. Its empty levels lie down to about 0.1 eV under the conduction band.", "A learned potential (PET-OMat) gave DFT its first guesses, and found no other low minimum by pushing the atoms around this vacancy. From the undistorted crystal, DFT reached the same energy. Also relaxed: another O, at the same energy (its largest move is O's 0.33 Å and its highest filled level lies about 2.6 eV above the valence band).", "The remaining notes are on the crystal's structure and ground state.", "The crystal's relaxation began in space group C2/c with 12 atoms in the primitive cell, and ended within 0.03 Å of the higher symmetry of space group I4_1/a."]}, "run_times": {"this_property": ["The learned potential PET-OMat, relaxations of a supercell with a vacancy (59 atoms, 2 defect positions): 2.5 min on 16 vCPUs (AMD EPYC).", "r²SCAN relaxation in a fixed cell, 6 runs (2×2×2 k-mesh): from 21 s (59 atoms, 6 steps) to 44 s (59 atoms, 10 steps) on 16 vCPUs (AMD EPYC), summing to 2.7 min.", "r²SCAN single point, 14 runs (59 atoms): from 16 s (2×2×2 k-mesh) to 42 s (2×2×2 k-mesh, spin-polarised) on 16 vCPUs (AMD EPYC), summing to 6.9 min.", "r²SCAN single point, 2 runs (12 atoms): 5 s (40 k-points) and 15 s (120 k-points) on 4 vCPUs (AMD EPYC).", "Together these used 3.2 vCPU-hours.", "Its runs, timed or not, include those on the perfect crystal, but not any shared ones behind its element's energy."]}}